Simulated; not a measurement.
{"formula": "Li2Pt(IO3)6", "space_group": "P3", "property": "point defect", "of": {"defect": "interstitial O"}, "method": {"name": "r²SCAN supercell at one k-point, searched from several starting structures in PBEsol, relaxed in VASP, given its energies by single points in our DFT code, corrected for its size, and set against HSE06's band edges", "program": "VASP 6.6.1 for the supercells' structures, with our DFT code for their energies, our DFT code for the band edges and the permittivity, and pydefect 0.10.1 for the correction", "known_error": "This sort of defect wasn't checked systematically, but donors' levels deeper than 0.1 eV were 0.4 eV from measured ones on average, and anion vacancies' 0.6 eV; formation energies were 0.5 eV off for Schottky and Frenkel pairs, nearly all in halides, and a like calculation of neutral oxygen vacancies was 0.8 eV off. All those tests but the oxygen vacancies' had VASP's energies for the supercells, and not our DFT code's. The cells weren't relaxed again in our DFT code, which would usually change the energies only slightly. A capture's relaxation and emission peak are more sensitive to that."}, "notes": ["Charges from +2 to −2 were calculated, in a supercell of 81 atoms whose images lie 10.7 Å apart. There, at one mean-value k-point, away from Γ, VASP relaxed 17 defect structures with PBEsol, and then, with r²SCAN, the best at each charge that the defect held. A relaxation stops, often at its first step in the second functional, once it is predicted to gain under 4 meV more in the first or 8 meV in the second, and that gain is counted. One that runs out of steps may have up to 50 meV left. The size correction (after Kumagai and Oba) uses a static permittivity of 7.0 to 9.1 by axis.", "Each charge's spin was chosen at a k-point that splits degenerate levels, and in PBEsol unless another came close there, so a higher one may be the true one. Only its likeliest places were calculated, so a lower one may have been missed. Only the nearest neighbours are listed, so longer bonds may be left out. In such a compound of Pt, HSE06's gap may be too wide as well as too narrow, and the levels' depths err with it. The edges' error also passes into the formation energies of charged states, and of those with a shallow or localised carrier.", "The remaining notes are on the crystal's structure and ground state.", "In our tests on compounds of Rh, Ir, Pd, Pt or Au with oxygen or a halogen, the gap in r²SCAN was typically 30 to 50% narrower than HSE06's, which may itself be too wide."], "caution": "Some of these results are doubtful; see the notes after them.", "values": {"host_band_gap_eV": 3.54, "stable_charges": [2, 0, -2], "transition_levels": [{"charges": "+2/0", "above_valence_band_eV": 1.25, "below_conduction_band_eV": 2.29}, {"charges": "0/-2", "above_valence_band_eV": 2.38, "below_conduction_band_eV": 1.16}], "formation_energy_with_fermi_level_at_valence_band_top_eV": {"+2": -0.95, "+1": 0.49, "0": 1.55, "-1": 4.38, "-2": 6.31}, "formation_energy_with_fermi_level_in_mid_gap_eV": 1.55, "growth_for_these_energies": {"chemical_potentials_from_elements_at_0_K_eV": {"O": 0.0}, "in_equilibrium_with": ["solid PtO₂ from the Materials Project", "solid LiIO₃ from the Materials Project"]}, "unpaired_electrons": {"+2": 2, "0": 0, "-2": 0}}, "structure": {"cell": {"a": 9.285, "c": 5.289}, "sites": [["Li", "1a", 0, 0, 0], ["Li", "1b", "1/3", "2/3", 0.4549], ["Pt", "1c", "2/3", "1/3", 0.553], ["I", "3d", 0.0072, 0.3612, 0.9132], ["I", "3d", 0.3048, 0.3024, 0.4236], ["O", "3d", 0.057, 0.2149, 0.7768], ["O", "3d", 0.1135, 0.5337, 0.6994], ["O", "3d", 0.1717, 0.7229, 0.2343], ["O", "3d", 0.2189, 0.1233, 0.2195], ["O", "3d", 0.463, 0.2088, 0.7655], ["O", "3d", 0.5294, 0.3875, 0.3231]], "relaxed_in": "r²SCAN", "starting_structure": "a guess, made by putting other elements into another crystal's structure, and relaxing or resizing it with learned potentials"}, "ground_state": {"method": "r²SCAN", "program": "our DFT code", "energy_above_hull_meV_per_atom": 0, "magnetic_order": "none"}, "notes_on_the_results": {"notes": ["Aligned by the mean electrostatic potential, HSE06's valence-band top lies 0.78 eV below r²SCAN's, and its conduction-band bottom 0.40 eV above r²SCAN's, whose gap is 2.35 eV with the supercell's settings. These values leave out spin–orbit coupling, which narrows the ground state's gap by 0.04 eV. Unless it is said below, a deep level stays put while those edges move, so its depth changes by that edge's shift.", "The formation energies and levels are from single points in our DFT code with r²SCAN, at the same k-point, on the structures that VASP relaxed: the perfect cell's and the defect's at charges of +2, +1, 0, −1 and −2, and also as the trapped hole distorts it. The elements' energies are our DFT code's too, as the chemical potentials are. The structures, the spins, the orbitals that decide which states count and the relaxation that follows a capture are VASP's. So are r²SCAN's own gap and band edges above, and the energy by which the perfect crystal traps a carrier, which therefore compares only roughly with the energies here.", "The level (+2/0) takes more than one electron at once (negative U), and there the charge +1 lies 0.19 eV higher. The level (0/−2) takes more than one electron at once (negative U), and there the charge −1 lies 0.44 eV higher.", "At a charge of −2, it has 1 I at 1.83 Å, and one O atom has moved 1.2 Å away from it. At a charge of 0, it has 1 O at 1.42 Å. At a charge of +2, with two unpaired electrons and 91% of the atoms' spin on two O, it has 1 O at 1.24 Å, and one I atom has moved 0.8 Å away from it.", "By these energies the crystal can't form from I₂ and O₂ at 1000 K and 1 bar (−1.06 eV for I and −1.10 eV for O), so the growth that needs the least of those gases is taken, whether or not it is the best.", "Not every starting structure settled in the search for a distortion that traps a hole at a charge of −2, so a lower state at a charge of −1 may have been missed.", "These further numbers aren't settled. At a charge of −1 the search for a trapped hole found one that is bound by 1.97 eV, but its level reached the gap's other edge, where this method can't follow it. The distortion that traps the hole costs 1.22 eV, so that its light would peak at 0.35 eV.", "With the Fermi level less than 0.47 eV above the valence-band top, or less than 0.38 eV below the conduction-band bottom, its energy is below zero, so it would form until it had pushed the Fermi level back.", "At one or more charges, the potentials at the distant atoms, on which the correction for the supercell's size is aligned, disagree among themselves. So that correction is unusually uncertain there, and the values that it's likeliest to spoil aren't given."]}, "run_times": {"this_property": ["Our DFT code, r²SCAN single point (27 atoms, 36 k-points): 47 s on 4 vCPUs (Intel Xeon).", "Our DFT code, HSE06 single point with band energies (27 atoms, 36 k-points, bands at 4 k-points): 3.2 min on 16 vCPUs (AMD EPYC).", "Our DFT code, r²SCAN single point with band energies (27 atoms, 48 k-points, bands at 4 k-points): 47 s on 4 vCPUs (Intel Xeon).", "Our DFT code, r²SCAN DFPT Γ-point phonons, permittivity and Born charges with their ground state (27 atoms, 36 k-points, further k-points of its own for the field's response): 3.4 min on 16 vCPUs (Intel Xeon).", "pydefect, finite-size charge corrections, 30 runs: 2 to 4 s each on 4 vCPUs, summing to 67 s.", "Our DFT code, r²SCAN single point, 7 runs (1 k-point): from 35 s to 3.7 min (both of those: 82 atoms, charged cell) on 4 vCPUs (Intel Xeon), summing to 11 min.", "Our DFT code, r²SCAN single point with band energies (27 atoms, 48 k-points, bands at 13 k-points): 3.6 min on 4 vCPUs (Intel Xeon).", "Its runs, timed or not, include those on the perfect crystal, and any on an element, but not those behind its hull of competing phases."]}}